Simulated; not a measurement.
{"formula": "Ag2Al2Te3Se", "space_group": "C2", "property": "point defect", "of": {"defect": "Se vacancy"}, "method": {"name": "DD-RSH-CAM supercell at one k-point, with the atoms held where r²SCAN+rVV10 left them after a search in PBEsol, and corrected for its size", "program": "VASP 6.6.1, with our DFT code for the band gap and the permittivities, and pydefect 0.10.1 for the correction", "known_error": "Seven anion vacancies' levels were 0.2 eV from measured ones on average."}, "notes": ["Charges from +2 to −2 were calculated, in a supercell of 48 atoms whose images lie 11.6 Å apart. There, at one mean-value k-point, away from Γ, VASP relaxed 13 defect structures with PBEsol, and then, with r²SCAN+rVV10, the best at each charge that the defect held. A relaxation stops, often at its first step in the second functional, once it is predicted to gain under 4 meV more in the first or 8 meV in the second, and that gain is counted. One that runs out of steps may have up to 50 meV left. The size correction (after Kumagai and Oba) uses a static permittivity of 9.1 to 9.4 by axis.", "Only the nearest neighbours are listed, so longer bonds may be left out.", "The remaining notes are on the crystal's structure and ground state.", "r²SCAN+rVV10 puts Cu's and Ag's filled d levels too high, so such a compound's gap is typically 0.6 to 1.1 eV too narrow, and can close.", "With spin–orbit coupling a gap in r²SCAN+rVV10 is usually too narrow, so it needn't be nearer the real one than the gap without."], "structure": {"cell": {"a": 13.175, "b": 6.289, "c": 6.218, "beta": 117.11}, "sites": [["Ag", "4c", 0.1188, 0, 0.8582], ["Al", "4c", 0.1205, 0.4774, 0.3822], ["Te", "2a", 0, 0.7102, 0], ["Te", "4c", 0.25, 0.7346, 0.7307], ["Se", "2b", 0, 0.27, 0.5]], "relaxed_in": "r²SCAN+rVV10", "starting_structure": "a calculated one from the Open Quantum Materials Database"}, "values": {"host_band_gap_eV": 2.47, "stable_charges": [2, 0, -1, -2], "transition_levels": [{"charges": "+2/0", "above_valence_band_eV": 0.54, "below_conduction_band_eV": 1.93}, {"charges": "0/-1", "above_valence_band_eV": 1.64, "below_conduction_band_eV": 0.84}, {"charges": "-1/-2", "above_valence_band_eV": 2.08, "below_conduction_band_eV": 0.4}]}, "ground_state": {"method": "r²SCAN+rVV10", "program": "our DFT code", "energy_above_hull_meV_per_atom": 15, "magnetic_order": "none"}, "notes_on_the_results": {"notes": ["VASP then ran DD-RSH-CAM on five of the defect's structures and on the perfect cell, with the atoms held. Those are the states that were stable in r²SCAN or might become so, and the hybrid hasn't tested any other charge. The valence-band top is the perfect cell's highest level, moved by r²SCAN's step from its k-point to the true top, and the gap of 2.5 eV is DD-RSH-CAM's by our DFT code. These values leave out spin–orbit coupling, which narrows the ground state's gap by 0.13 eV. DD-RSH-CAM's share of exact exchange falls from 100% at short range to 14% at long range, which is the inverse of the crystal's electronic permittivity, and is half way between at 0.4 Å.", "As the Fermi level rises through the gap, the defect's charge goes from +2 to 0, then −1, then −2. (+2/0) lies 0.54 eV above the valence-band top and 1.93 eV below the conduction-band bottom. It takes more than one electron at once (negative U), and there the charge +1 lies 0.95 eV higher. (0/−1) lies 1.64 eV above the valence-band top and 0.84 eV below the conduction-band bottom. (−1/−2) lies 2.08 eV above the valence-band top and 0.40 eV below the conduction-band bottom.", "Counting from the valence-band top, the study from r²SCAN+rVV10's energies, in HSE06's gap of 2.1 eV, has (+2/0) at 0.20 eV; (0/−1) at 1.47 eV; (−1/−2) at 1.91 eV. That puts (+2/0) 1.87 eV, (0/−1) 0.59 eV and (−1/−2) 0.15 eV below HSE06's conduction-band bottom.", "At a charge of +2, one Al atom nearby moves 1.2 Å away from the site, and then has 3 Te at 2.51 to 2.57 Å and 1 Ag at 2.82 Å, while one other Al atom moves 1.2 Å away from the site. At a charge of 0, one Ag atom nearby moves 1.3 Å towards the site, and then has 1 Ag at 2.70 Å, 2 Al at 2.81 to 2.91 Å and 2 Te at 2.94 to 3.08 Å, while one other Ag atom moves 1.3 Å towards the site. At a charge of −1, with one unpaired electron and 68% of the atoms' spin on two Al, two Te and two Ag, one Ag atom nearby moves 1.4 Å towards the site, and then has 2 Al at 2.67 to 2.87 Å, 1 Ag at 2.69 Å and 2 Te at 2.95 to 3.20 Å, while one other Ag atom moves 1.3 Å towards the site. At a charge of −2, one Ag atom nearby moves 1.4 Å towards the site, and then has 1 Ag at 2.65 Å, 2 Al at 2.66 to 2.79 Å and 1 Te at 2.91 Å, while one other Ag atom moves 1.4 Å towards the site."]}, "run_times": {"this_property": ["Our DFT code, r²SCAN DFPT permittivity and Born charges with their ground state (8 atoms, 72 k-points, 6×6×6 k-mesh for the density and further k-points of its own for the field's response): 59 s on 16 vCPUs (AMD EPYC).", "Our DFT code, RPA@r²SCAN dielectric matrix at one q-point with its ground state (8 atoms, 4 k-points, 957 empty bands, 150 eV screening cutoff): 23 s on 16 vCPUs (AMD EPYC).", "Our DFT code, DD-RSH-CAM single point (8 atoms, 50 k-points): 1.7 min on 16 vCPUs (AMD EPYC).", "Our DFT code, DD-RSH-CAM's screened stand-in single point with band energies (8 atoms, 50 k-points, bands at 3 k-points): 2.2 min on 16 vCPUs (AMD EPYC).", "Our DFT code, r²SCAN single point, 2 runs (8 atoms): 12 s (48 k-points) and 15 s (180 k-points) on 4 vCPUs (AMD EPYC).", "Our DFT code, r²SCAN single point with band energies, 3 runs (8 atoms): from 7 s (48 k-points, bands at 5 k-points) to 23 s (75 k-points, bands at 4 k-points) on 4 vCPUs, summing to 46 s.", "Our DFT code, HSE06 single point with band energies (8 atoms, 50 k-points, bands at 3 k-points): 1.7 min on 16 vCPUs (AMD EPYC).", "Our DFT code, r²SCAN DFPT Γ-point phonons, permittivity and Born charges with their ground state (8 atoms, 72 k-points, 6×6×6 k-mesh for the density and further k-points of its own for the field's response): 6 s on one H100 GPU.", "pydefect, finite-size charge corrections, 18 runs: 2 to 3 s each on 4 vCPUs (AMD EPYC), summing to 46 s.", "Its runs, timed or not, include those on the perfect crystal, and the semilocal search for the defect's structures."]}}